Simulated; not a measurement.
{"formula": "Rb5GaAs2", "space_group": "R-3m", "property": "optical response and colour of a metal", "method": {"name": "r²SCAN+rVV10", "program": "dft", "known_error": "In our tests on 21 metals, its reflectance near 633 nm missed the measured one by 4 percentage points in the median, but by 19 to 28 in copper, TiN and AuAl₂, and in an earlier test by 38 in VN."}, "notes": ["The spectrum is that of independent particles, without local fields or spin–orbit coupling. The free electrons' damping isn't calculated, but taken as 0.1 eV. The transitions between bands are smeared by 0.1 eV, and their lifetimes, which would smooth peaks and dips, are left out.", "A reflectance is a flat surface's at normal incidence, and the colour is that of its mirror reflection in daylight. They and ε are means over polarisations. The film is free-standing and has that mean ε, and the sunlight is AM1.5G. The sphere is far smaller than the wavelength, and a value for a range is a mean over photon energy. The dip is the lowest clear local minimum from 390 to 750 nm, and its place is only rough.", "The lowest plasmon is taken as the first energy at which ε₁ rises through zero with an ε₂ under 2, or under 5 if that zero is sharp. The strongest peak of energy loss can lie far higher."], "structure": {"cell": {"a": 5.845, "c": 46.337}, "sites": [["Rb", "3a", 0, 0, 0], ["Rb", "6c", 0, 0, 0.1369], ["Rb", "6c", 0, 0, 0.2508], ["Ga", "3b", 0, 0, 0.5], ["As", "6c", 0, 0, 0.4511]], "relaxed_in": "r²SCAN+rVV10", "starting_structure": "a calculated one from the Alexandria database"}, "values": {"unscreened_plasma_energy_of_free_electrons_eV": 2.17, "polarisation_of_plasmon_and_onset": "none, as they are those of the mean ε", "lowest_plasmon_eV": 1.48, "interband_onset_eV": null, "width_of_clear_window_above_plasmon_eV": 0.93, "reflectance_percent": {"450 nm": 22, "550 nm": 10, "633 nm": 5, "650 nm": 4}, "permittivity_at_633_nm": {"ε1": 2.4, "ε2": 0.33}, "dip_in_reflectance": {"wavelength_nm": 720, "reflectance_percent": 3}, "interband_ε2": {"0.5 eV": 11, "0.75 eV": 6.9, "1 eV": 2.4, "1.25 eV": 1.1, "1.5 eV": 0.42, "2 eV": 0.27, "3 eV": 2.9, "5 eV": 2.0}, "colour_CIELAB": {"L*": 37, "a*": 3, "b*": -28, "C*": 28}, "sunlight_absorbed_by_an_opaque_piece_percent": 71, "daylight_through_a_10_nm_film_percent": 89, "width_of_hyperbolic_range_eV": 0.29, "absorption_of_a_small_sphere_in_water_um2_per_um3": {"400 to 700 nm": 5.5, "700 to 1350 nm": 22}, "mean_interband_ε2_from_800_to_2500_nm": 4.0}, "ground_state": {"method": "r²SCAN+rVV10", "program": "dft", "energy_above_hull_meV_per_atom": 133, "magnetic_order": "none"}, "notes_on_the_results": {"notes": ["The free electrons' plasma energy is 2.17 eV (2.1 across c and 2.2 along c). With the transitions between bands, the lowest plasmon lies at 1.48 eV, where the mean ε₁ rises through zero and ε₂, with the free electrons' part, is 0.59. By axis, the lowest plasmons are: 1.48 eV across c and 1.49 eV along c.", "Up to 8 eV, the mean ε₂ of the transitions between bands has local peaks of 6.7 at 2.8 eV, 3.4 at 3.9 eV and 2.6 at 6.9 eV. It is already over 1 at 0.3 eV, the lowest energy that is looked at, so no onset is given. But it falls under 1 higher up. Counting only energies below 5 eV, it stays there longest from 1.28 eV, and that stretch ends at 2.41 eV. It stays under 1 from the plasmon up to 2.41 eV, which is a clear window of 0.93 eV.", "At 633 nm, by axis, ε is 1.5 + 0.37i across c and 4.2 + 0.23i along c. Depending on the polarisation, it reflects 2% across c and 12% along c, a contrast of 10 points.", "Between 0.5 and 5 eV, a small sphere of it in water absorbs with its most prominent peak at 3.17 eV, where its cross-section for each volume is 106 μm² per μm³ and ε is −3.5 + 1.1i for the polarisation that absorbs most. The sphere's plasmon needs ε₁ near −3.5 and a small ε₂.", "From 2.96 eV to 3.25 eV the crystal is hyperbolic: ε₁ is negative for one polarisation and positive for another, and in both larger in size than ε₂. The loss matters least at 3.16 eV, where ε is 3.3 + 1.1i across c and −3.8 + 1.1i along c. Its lower end is set by the negative ε₁, and just beyond it ε is −10 + 11i along c. Its upper end is set by the negative ε₁, and just beyond it ε is −1.4 + 1.6i along c."]}, "run_times": {"this_property": ["r²SCAN+rVV10 single point with independent-particle optics (8 atoms, 169 k-points, 161 bands, k·p interpolation between the k-points): 2.1 min on 4 vCPUs (Intel Xeon)."]}}